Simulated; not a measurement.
{"formula": "IrInSn3", "space_group": "Pmma", "property": "orbital make-up of the electronic states", "method": {"name": "r²SCAN, with Löwdin's projections of the states", "program": "our DFT code", "known_error": "In our tests on 61 crystals, our DFT code and VASP agreed within 0.05 eV on a centre and 1 point on a share nine times in ten, but another choice of orbitals often changes a share by 10 to 60% of itself, and typically moves a centre by 0.1 eV, or by 0.3 for an early metal's d and 0.7 for a metal's p."}, "notes": ["Our DFT code projects the states on free atoms' orbitals, made orthogonal by Löwdin's method, and our own script averages over energy, so counts and shares are approximate.", "A shell's centre is the mean energy of the middle 80% of its filled states, over all its element's atoms, and its marks are the means around their 10% and 90% points. Its count includes its share of the bonds, so a formally empty shell has one too.", "Energies are from the Fermi level, and states are counted down to −12 eV, or −17 for In 5s, In 5p, Sn 5s and Sn 5p. A shell may have gaps between its marks, so its centre is a mean and needn't be a level. Weight in a distant band can pull a mark far out, and the centre too.", "Densities of states are of both spins, and are converged to about 5%, except beside narrow peaks and in dips. Those at the Fermi level are averaged over about 0.1 eV, so beside a steep edge they take in its tail.", "The rest of the states lies in shells that aren't named, such as most elements' outer s, or in no orbital, as between the atoms. Most metals' empty p shells aren't projected on, so their neighbours' counts and shares take in part of that weight.", "These states are calculated without spin–orbit coupling, which would split In 5p, Ir 5d and Sn 5p.", "The remaining notes are on the crystal's structure and ground state.", "r²SCAN puts grey tin, the reference for Sn, about 0.1 eV per atom too far below white tin, the metal (against the real difference in Mehl et al., arXiv:2010.07168). So a metal's formation energy can be about 0.1 eV too high for each Sn atom, as our fit to measured intermetallics also finds, with a wide scatter. That changes its energy above the hull only where elemental Sn is a competing phase."], "values": {"filled_shells": {"Ir 5d": {"electrons_per_atom": 8.2, "centre_eV": -3.04, "lower_mark_eV": -5.2, "upper_mark_eV": -1.2}, "In 5s": {"electrons_per_atom": 1.2, "centre_eV": -5.89, "lower_mark_eV": -9.2, "upper_mark_eV": -1.9}, "In 5p": {"electrons_per_atom": 1.9, "centre_eV": -3.87, "lower_mark_eV": -9.1, "upper_mark_eV": -0.7}, "Sn 5s": {"electrons_per_atom": 1.4, "centre_eV": -7.62, "lower_mark_eV": -10.2, "upper_mark_eV": -2.9}, "Sn 5p": {"electrons_per_atom": 2.5, "centre_eV": -3.49, "lower_mark_eV": -7.9, "upper_mark_eV": -0.7}}, "states_at_the_fermi_level_per_eV_per_atom": 0.44, "mean_states_per_eV_per_atom_in_ranges_from_the_fermi_level": {"−1.5 to 0 eV": 0.47, "−0.3 to 0 eV": 0.45, "0 to 0.3 eV": 0.42, "0 to 1.5 eV": 0.41}, "shares_at_the_fermi_level_percent": {"Sn 5p": 46, "Ir 5d": 24, "In 5p": 12, "Sn 5s": 12, "In 5s": 3, "the rest": 3}, "states_at_the_fermi_level_per_eV_per_atom_of_its_element": {"Ir 5d": 0.53, "In 5s": 0.073, "In 5p": 0.26, "Sn 5s": 0.084, "Sn 5p": 0.33}}, "structure": {"cell": {"a": 8.886, "b": 4.513, "c": 6.098}, "sites": [["Ir", "2e", 0.25, 0, 0.003], ["In", "2f", 0.25, 0.5, 0.7375], ["Sn", "2f", 0.25, 0.5, 0.2604], ["Sn", "4i", 0.0024, 0, 0.7399]], "relaxed_in": "r²SCAN", "starting_structure": "a calculated one from the Alexandria database"}, "ground_state": {"method": "r²SCAN", "program": "our DFT code", "energy_above_hull_meV_per_atom": 116, "magnetic_order": "none"}, "notes_on_the_results": {"notes": ["Within 1.5 eV of the Fermi level the density of states, per eV and atom and averaged over about 0.1 eV, is highest (0.56) at −1.00 eV. Within 1.5 eV of the Fermi level it is lowest (0.31) at +0.65 eV.", "The remaining notes are on the crystal's structure and ground state.", "Another structure of this formula, one from our own calculations in space group P3_121, lies 66 meV per atom below the crystal."]}, "run_times": {"this_property": ["Our DFT code, r²SCAN single point with density of states (10 atoms, 192 k-points, 1,320-point k-mesh for the density of states): 31 s on 16 vCPUs (AMD EPYC)."]}}